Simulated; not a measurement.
{"formula": "Na2Mn2VSe6", "space_group": "C2/m", "property": "Bader charges", "method": {"name": "r²SCAN, with Bader's analysis of the density", "program": "our DFT code", "known_error": "In our tests on over 100 crystals, our DFT code's and VASP's mean charges of an element differed by 0.01 e in the median, and by about 0.3 e at most, in perchlorates, where our DFT code's match a calculation with all the electrons."}, "notes": ["A Bader charge is not an oxidation state: in a salt it's usually smaller, and in an alloy it also counts how the atoms share the space.", "Our own script averages the atoms' charges, and gives any maximum of the density on a bond between two like atoms of a non-metal or metalloid to those atoms.", "Electrons between the atoms, as in an electride, count as an atom's unless the density has a maximum there.", "The remaining notes are on the crystal's structure and ground state.", "r²SCAN can give a metal moments that are too large, or that the real one lacks, and can choose the wrong order."], "caution": "The crystal's structure or ground state is in some doubt; see the notes after the results.", "structure": {"cell": {"a": 6.461, "b": 11.085, "c": 7.245, "beta": 107.67}, "sites": [["Na", "4g", 0, 0.167, 0], ["Mn", "4h", 0, 0.333, 0.5], ["V", "2c", 0, 0, 0.5], ["Se", "4i", 0.2696, 0, 0.2987], ["Se", "8j", 0.2346, 0.1683, 0.7]], "relaxed_in": "r²SCAN", "starting_structure": "a calculated one from the Alexandria database"}, "values": {"mean_charges_e": {"Na": 0.86, "Mn": 1.21, "V": 1.4, "Se": -0.92}, "mean_basin_volumes_Å3": {"Na": 9.8, "Mn": 10.7, "V": 10.8, "Se": 32.4}}, "ground_state": {"method": "r²SCAN", "program": "our DFT code", "energy_above_hull_meV_per_atom": 0, "magnetic_order": "ferromagnetic", "kind_of_order_is_decided_in_this_method": false}, "repeats": [{"of": "Bader's analysis", "report": ["The program critic2 divided VASP's r²SCAN density of our DFT code's structure among the atoms by Bader's method.", "Bader charges, in e, as each element's mean: Na +0.85, Mn +1.21, V +1.39 and Se −0.92."]}], "notes_on_the_results": {"notes": ["The remaining notes are on the crystal's structure and ground state.", "The magnetic order is undecided, since the lowest states are too close to rank with confidence.", "The ground state's bands, in r²SCAN, touch or overlap only slightly, and that functional can close a real gap."]}, "run_times": {"this_property": ["Our DFT code, r²SCAN single point with Bader charges (11 atoms, 384 k-points, spin-polarised): 96 s on 16 vCPUs (Intel Xeon)."]}}